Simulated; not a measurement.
{"formula": "Sc5Pt4Sn", "space_group": "P4/mmm", "property": "electric field gradients and quadrupole couplings", "method": {"name": "r²SCAN", "program": "dft", "known_error": "These runs use's own PAW data, which differ from the ground state's."}, "notes": ["The gradients are for atoms at rest. Vzz is the tensor's principal value of largest size. A coupling is the size of eQVzz/h, for the isotope's tabulated quadrupole moment Q (Stone, IAEA, INDC(NDS)-0833, 2021). A site's number counts its element's sites in the structure's order.", "Spin–orbit coupling is left out, which can move the gradients at and beside Pt and Sn. In our tests it moved some heavy elements' by next to nothing, and Bi's in Bi₂Se₃ by over half."], "caution": "Some of these results are doubtful; see the notes after them.", "structure": {"cell": {"a": 3.277, "c": 17.481}, "sites": [["Sc", "1a", 0, 0, 0], ["Sc", "2g", 0, 0, 0.187], ["Sc", "2g", 0, 0, 0.3747], ["Pt", "2h", 0.5, 0.5, 0.0926], ["Pt", "2h", 0.5, 0.5, 0.28], ["Sn", "1d", 0.5, 0.5, 0.5]], "relaxed_in": "r²SCAN", "starting_structure": "a calculated one from the Alexandria database"}, "values": {"sites": {"Sc1": {"Vzz_1e21_V_per_m2": 0.4, "asymmetry": 0.0, "isotope": "45Sc", "quadrupole_coupling_size_MHz": 2.14, "highest_NQR_line_MHz": 0.458}, "Sc2": {"Vzz_1e21_V_per_m2": 0.12, "asymmetry": 0.0, "isotope": "45Sc", "quadrupole_coupling_size_MHz": 0.643, "highest_NQR_line_MHz": 0.138}, "Sc3": {"Vzz_1e21_V_per_m2": 0.0}, "Pt1": {"Vzz_1e21_V_per_m2": -2.22, "asymmetry": 0.0, "Vzz_axis": "along c"}, "Pt2": {"Vzz_1e21_V_per_m2": 3.08, "asymmetry": 0.0, "Vzz_axis": "along c"}, "Sn": {"Vzz_1e21_V_per_m2": -18.1, "asymmetry": 0.0}}}, "ground_state": {"method": "r²SCAN", "program": "dft", "energy_above_hull_meV_per_atom": 55, "magnetic_order": "none"}, "notes_on_the_results": {"notes": ["At Pt1, a coarser mesh of k-points changes the gradient by 16%.", "At Pt2, a coarser mesh of k-points changes the gradient by 8%.", "By Löwdin's projections in the DFT code, Pt1's d orbitals hold 9.04 electrons, and dxy + dx²−y² − (dxz + dyz)/2 − dz² is +0.02, with z along the axis of Vzz; Pt2's d orbitals hold 9.05 electrons, and dxy + dx²−y² − (dxz + dyz)/2 − dz² is −0.02, with z along the axis of Vzz. These counts move charge from anions to cations, so they compare only between sites with like neighbours, and to about 0.03 electron. A positive imbalance makes Vzz more positive, but uneven p orbitals, which aren't counted, often outweigh it.", "At Sc3, Vzz is under 0.005 in size, and is counted as zero.", "The gradient at Pt1 and Pt2 is what is left of large parts that cancel.", "At Sc1, Sc2 and Sn, a coarser mesh of k-points may change the gradient by up to a quarter, or by 0.04 × 10²¹ V/m² where it is small.", "We haven't compared a gradient at Pt1 and Pt2 with measurement, so the known error doesn't cover it."]}, "run_times": {"this_property": ["r²SCAN single point with electric field gradients (10 atoms, 2,166 k-points): 1.8 min on 4 vCPUs (Intel Xeon).", "r²SCAN single point with electric field gradients on a coarser k-mesh as a check (10 atoms, 1,024 k-points): 60 s on 4 vCPUs (Intel Xeon).", "r²SCAN single point (10 atoms, 484 k-points): 29 s on 4 vCPUs (AMD EPYC).", "Together these used 13 vCPU-minutes."]}}